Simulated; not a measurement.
{"title": "PH₂C(CH₃)₃(g) → PHC(CH₃)₃* + H*, at two bonded surface atoms (bare In and bare As) on InAs(110)", "sort": "dissociative adsorption", "process": "epitaxy on InAs from the vapour, or its doping, pretreatment or contamination", "equation": "PH₂C(CH₃)₃(g) → PHC(CH₃)₃* + H*", "surface": "InAs(110): unreconstructed, and the face of cleavage rather than the usual one of growth. It is clean. The site is two bonded surface atoms (In and As), which are bare. In the equation, * marks a group on the surface.", "molecules": ["tert-butylphosphine"], "series": [{"series": "dissociative adsorption, as the reaction changes (crystal: InAs; face: (110); cover of the other sites: none; at two bonded surface atoms (bare In and bare As))", "what_changes": "the reaction", "here": "PH₂C(CH₃)₃(g) → PHC(CH₃)₃* + H*"}, {"series": "dissociative adsorption, as the crystal changes (reaction: PH₂C(CH₃)₃(g) → PHC(CH₃)₃* + H*; face: (110); cover of the other sites: none; site: two bonded surface atoms)", "what_changes": "the crystal", "here": "InAs, at two bonded surface atoms (bare In and bare As)"}, {"series": "dissociative adsorption, as the face changes (reaction: PH₂C(CH₃)₃(g) → PHC(CH₃)₃* + H*; crystal: InAs; cover of the other sites: none)", "what_changes": "the face", "here": "(110), at two bonded surface atoms (bare In and bare As)"}], "method": {"slab": "The slab has 5 atomic layers, and was built at the bulk's r²SCAN+rVV10 lattice constants. Its lowest layer is held, as is the underside's ending of H. The top's reconstruction and cover were chosen, and weren't tested against others. For this record DFT relaxed all but the 24 held atoms of the slab's 72 (In₃₀As₃₀H₁₂), in a periodic cell of 12.90 by 12.17 Å at 90° (1.57 nm²) that is 27.5 Å high.", "dft": "Plane-wave PAW DFT in our DFT code, with a cutoff of 510 eV (around which the plane waves fade out), a 2×2 mesh of k-points shifted from Γ by 0.5 and 0.5 of a step, Gaussian smearing of 0.02 eV and a dipole correction. Each gas is one molecule in a box, at the same cutoff. Structures were converged on r²SCAN+rVV10's own forces, to 0.03 eV/Å unless a doubt says otherwise, by our optimiser, in which a learned potential only chooses the next point. Each energy is then a single point with a search for lower electronic states, magnetic ones included. The values in HSE06-D3(BJ), rev-vdW-DF2, RPBE and ωB97M-V are such single points on r²SCAN+rVV10's structures, and not those methods' own minima or saddles. RPBE has no dispersion term, so can put a state that dispersion binds, as it does a large adsorbed molecule, far too high.", "search": "Paths were searched with the potential PET-MAD (PET-MAD-S 1.6, learned from r²SCAN without spin), with D3(BJ) added. From 2 choices of reacting atoms it relaxed 112 poses with the bonds half made, tried to climb from 16 of them to saddles, and drove the bonds from 10 other starts, and found 16 paths, repeats included. The choices were of these sorts: PHC(CH₃)₃ goes to the In atom and H to the As atom; PHC(CH₃)₃ goes to the As atom and H to the In atom. 2 of the lowest paths were then tried in DFT. The record gives one that runs downhill from the gas if there is one, and otherwise the lowest, preferring those without side reactions. Each saddle has a negative curvature in DFT, and was followed down on both sides. A lower path, or another reaction altogether, may exist. Any barrier between the gas and the path's start wasn't searched for in DFT.", "zero_point_terms": "They are harmonic, from the vibrations of 10 atoms at and around the reacting bonds, with all the others held. Each is for r²SCAN+rVV10's own states, and needn't suit a method whose value is between others. None is given for a value whose free molecule isn't wholly among those atoms.", "warnings": "The optimiser's points go through the program's interface for dynamics, which can warn of a trajectory's energy whenever the search jumps to an unrelated structure. A real change of electronic state at a given structure shows against its single point, and is then listed as a doubt."}, "known_errors": ["This sort of step missed our check against measurements. Against 3 measured activation energies of hydrides' and HCl's sticking on Si(001) and Ge(001), with zero-point terms added and the lowest of our mechanisms for each, r²SCAN+rVV10 was off by 0.33 eV on average (98% of their mean size), and too low in each. On the same structures the error was 0.26 eV (77%) in HSE06-D3(BJ), 0.21 eV (62%) in rev-vdW-DF2, 0.19 eV (57%) in RPBE. An apparent activation energy of sticking is only a rough measure of the saddle's energy from the gas.", "In 94 random steps of this kind, a second search with two to four times the tries found a path more than 0.1 eV lower, or one with no barrier, in 6, where barriers averaged 1.0 eV. Six slower ones hadn't ended, and neither search can find a mechanism that wasn't among its routes.", "On our structures, mostly of non-metals, VASP's single points repeated 133 of r²SCAN+rVV10's barriers to 0.008 eV on average (1% of their mean size), and 159 reaction energies to 0.012 eV (1%). A finer k-mesh moved such values by under 0.01 eV on average (under 1%), and by 0.17 eV at most.", "Energies are electronic ones, extrapolated to no smearing, with no zero-point, thermal or entropy terms and no spin–orbit coupling. They hold for this slab and coverage, and the slab's size wasn't varied for this case."], "reacting_bonds": {"site_and_mechanism": "PHC(CH₃)₃ goes to the In atom and H to the As atom", "bonds_to_form": ["P73–In8", "H87–As4"], "bonds_to_break": ["P73–H87"]}, "outcome": "One saddle was found on the path.", "values": [{"quantity": "barrier", "definition": "The energy of the saddle less that of the adsorbed complex. The path itself starts 0.14 eV above the latter, and no barrier between those two was calculated.", "eV": {"r²SCAN+rVV10": 1.49, "HSE06-D3(BJ)": 1.56, "rev-vdW-DF2": 1.43, "RPBE": 1.38, "ωB97M-V": 1.8}, "agreement": "The slab's 4 methods with dispersion span 0.37 eV, or 25% of r²SCAN+rVV10's value.", "zero_point_term_to_add_eV": {"r²SCAN+rVV10": -0.12}}, {"quantity": "saddle's energy from the gas", "definition": "The energy of the saddle less that of the reactants apart. It's negative where the saddle lies below the gas's level.", "eV": {"r²SCAN+rVV10": 0.39, "HSE06-D3(BJ)": 0.26, "rev-vdW-DF2": 0.52, "RPBE": 1.19, "ωB97M-V": 0.67}, "agreement": "The slab's 4 methods with dispersion agree on the sign, and span 0.41 eV, or 105% of r²SCAN+rVV10's value. RPBE, without dispersion, has the same sign as r²SCAN+rVV10."}, {"quantity": "reverse barrier", "definition": "The energy of the saddle less that of the path's end.", "eV": {"r²SCAN+rVV10": 0.93, "HSE06-D3(BJ)": 1.01, "rev-vdW-DF2": 0.93, "RPBE": 0.88, "ωB97M-V": 1.28}, "agreement": "The slab's 4 methods with dispersion span 0.35 eV, or 38% of r²SCAN+rVV10's value.", "zero_point_term_to_add_eV": {"r²SCAN+rVV10": -0.07}}, {"quantity": "adsorption energy", "definition": "The energy of the adsorbed complex less that of the reactants apart. It's negative where the gas binds, before it reacts. Only places near the reacting sites were searched.", "eV": {"r²SCAN+rVV10": -1.1, "HSE06-D3(BJ)": -1.3, "rev-vdW-DF2": -0.91, "RPBE": -0.19, "ωB97M-V": -1.13}, "agreement": "The slab's 4 methods with dispersion agree on the sign, and span 0.39 eV, or 35% of r²SCAN+rVV10's value. RPBE, without dispersion, has the same sign as r²SCAN+rVV10."}, {"quantity": "reaction energy", "definition": "The energy of the path's end less that of the reactants apart. It's negative where the step releases energy. The product is the minimum in which this path ends, and may not be the lowest.", "eV": {"r²SCAN+rVV10": -0.54, "HSE06-D3(BJ)": -0.75, "rev-vdW-DF2": -0.41, "RPBE": 0.3, "ωB97M-V": -0.61}, "agreement": "The slab's 4 methods with dispersion agree on the sign, and span 0.34 eV, or 63% of r²SCAN+rVV10's value. RPBE, without dispersion, has the opposite sign to r²SCAN+rVV10."}], "rate_constants": {"about": "log₁₀ of rates in s⁻¹ over one saddle at one site, by harmonic transition-state theory. Each takes its method's energies, and r²SCAN+rVV10's quantum vibrations of the atoms that the zero-point terms cover, with those under 50 cm⁻¹ raised to that. The spread is that of the methods with dispersion. It isn't the whole error, since tunnelling, other paths, anharmonic motion and the other atoms' entropy are left out. None is given where a barrier is too low for the theory, or from a molecule that the method binds by under 3kT. They haven't been checked against measurements, and aren't rates of growth or etching.", "tables": [{"of": "From the adsorbed complex over the saddle. The molecule can desorb instead, so this doesn't rank gases by how readily they react.", "rates": [{"celsius": 400, "log10_per_second": {"r²SCAN+rVV10": 2.5, "HSE06-D3(BJ)": 1.9, "rev-vdW-DF2": 2.9, "RPBE": null, "ωB97M-V": 0.2}, "spread_in_decades": 2.7}, {"celsius": 550, "log10_per_second": {"r²SCAN+rVV10": 4.4, "HSE06-D3(BJ)": 3.9, "rev-vdW-DF2": 4.7, "RPBE": null, "ωB97M-V": 2.5}, "spread_in_decades": 2.2}, {"celsius": 700, "log10_per_second": {"r²SCAN+rVV10": 5.7, "HSE06-D3(BJ)": 5.4, "rev-vdW-DF2": 6.0, "RPBE": null, "ωB97M-V": 4.1}, "spread_in_decades": 1.9}]}, {"of": "Backwards from the path's end over the saddle.", "rates": [{"celsius": 400, "log10_per_second": {"r²SCAN+rVV10": 6.2, "HSE06-D3(BJ)": 5.6, "rev-vdW-DF2": 6.2, "RPBE": 6.6, "ωB97M-V": 3.6}, "spread_in_decades": 2.6}, {"celsius": 550, "log10_per_second": {"r²SCAN+rVV10": 7.4, "HSE06-D3(BJ)": 6.9, "rev-vdW-DF2": 7.4, "RPBE": 7.7, "ωB97M-V": 5.2}, "spread_in_decades": 2.2}, {"celsius": 700, "log10_per_second": {"r²SCAN+rVV10": 8.2, "HSE06-D3(BJ)": 7.8, "rev-vdW-DF2": 8.2, "RPBE": 8.5, "ωB97M-V": 6.4}, "spread_in_decades": 1.8}]}]}, "states": {"about": "All of these are r²SCAN+rVV10's, unless a key names another method. An atom's number is its place in the cell, and a bonded neighbour is any atom within about 1.3 times the sum of the covalent radii, which at a saddle can be a mere contact. Energies count from the surface before the step, with any arriving gas far away. An imaginary wavenumber is from DFT's curvature along a direction that the optimiser's model gave, so its size is a lower limit. Stiff vibrations are the harmonic ones above 1300 cm⁻¹, of the atoms around the reacting bonds alone. A slab's gap and edges are those of the whole thin slab at its k-points, surface states and underside included, so they aren't the material's own. Those points omit Γ, so they can overstate even the slab's gap, and serve only to compare states. Where a molecule has no bound empty level, its LUMO is a state of its box. The dipole is the whole cell's, and is positive where its positive end is on top.", "in_order": [{"state": "the surface before the step", "is": "a minimum", "bonded_neighbours_Å": {"As4": "In7 2.61, In8 2.61, In16 2.65", "In8": "As20 2.60, As5 2.61, As4 2.61"}, "bader_charges_e": {"As4": -0.68, "In8": 0.74}, "gap_eV": {"r²SCAN+rVV10": 1.79, "HSE06-D3(BJ)": 2.13}, "band_edges_from_the_vacuum_eV": {"r²SCAN+rVV10": {"highest_filled": -5.36, "lowest_empty": -3.57}, "HSE06-D3(BJ)": {"highest_filled": -5.51, "lowest_empty": -3.38}}, "dipole_e_Å": 0.12}, {"state": "the arriving gas", "is": "a molecule of PC₄H₁₁", "lengths_Å": {"P73–H87": 1.42}, "stiff_vibrations_per_cm": [2367, 2375], "bonded_neighbours_Å": {"P73": "H88 1.42, H87 1.42, C74 1.88", "H87": "P73 1.42"}, "bader_charges_e": {"P73": 1.44, "H87": -0.53}, "homo_lumo_gap_eV": {"r²SCAN+rVV10": 5.8, "HSE06-D3(BJ)": 6.06}}, {"state": "the adsorbed complex", "is": "a minimum off the path, the lowest that was found with the gas whole, which may lie at another site", "energy_eV": -1.1, "lengths_Å": {"P73–H87": 1.41, "P73–In8": 2.71, "H88–As11": 2.91}, "stiff_vibrations_per_cm": [2413, 2437], "bonded_neighbours_Å": {"In8": "As20 2.63, As4 2.64, As5 2.64, P73 2.71", "As11": "In3 2.61, In2 2.61, In23 2.67", "P73": "H88 1.41, H87 1.41, C74 1.86, In8 2.71", "H87": "P73 1.41", "H88": "P73 1.41"}, "bader_charges_e": {"In8": 0.79, "As11": -0.74, "P73": 1.5, "H87": -0.51, "H88": -0.5, "sum over the atoms from the gas": 0.15}, "gap_eV": {"r²SCAN+rVV10": 1.8, "HSE06-D3(BJ)": 2.15}, "dipole_e_Å": 0.77}, {"state": "the path's start", "is": "a minimum", "energy_eV": -0.96, "lengths_Å": {"P73–In8": 2.73, "H87–As4": 3.39, "P73–H87": 1.41}}, {"state": "the saddle", "is": "a saddle", "energy_eV": 0.39, "lengths_Å": {"P73–In8": 2.56, "H87–As4": 1.71, "P73–H87": 1.89}, "angles_deg": {"H87–P73–In8": 78, "P73–H87–As4": 123}, "imaginary_wavenumber_per_cm": 668, "stiff_vibrations_per_cm": [2380], "bonded_neighbours_Å": {"As4": "H87 1.71, In7 2.59, In16 2.64, In8 2.70", "In8": "P73 2.56, As20 2.61, As5 2.64, As4 2.70", "P73": "H88 1.42, C74 1.88, In8 2.56", "H87": "As4 1.71"}, "bader_charges_e": {"As4": -0.65, "In8": 0.8, "P73": 0.68, "H87": -0.01, "sum over the atoms from the gas": -0.17}, "gap_eV": {"r²SCAN+rVV10": 1.8, "HSE06-D3(BJ)": 2.15}, "dipole_e_Å": 0.42}, {"state": "the path's end", "is": "a minimum", "energy_eV": -0.54, "lengths_Å": {"P73–In8": 2.54, "H87–As4": 1.51, "P73–H87": 4.46}, "stiff_vibrations_per_cm": [2176, 2343], "bonded_neighbours_Å": {"As4": "H87 1.51, In7 2.63, In16 2.65, In8 2.78", "In8": "P73 2.54, As5 2.64, As20 2.67, As4 2.78", "P73": "H88 1.42, C74 1.89, In8 2.54", "H87": "As4 1.51"}, "bader_charges_e": {"As4": -0.34, "In8": 0.82, "P73": 0.63, "H87": -0.22, "sum over the atoms from the gas": -0.49}, "gap_eV": {"r²SCAN+rVV10": 1.81, "HSE06-D3(BJ)": 2.17}, "dipole_e_Å": 0.25}]}, "structures": {"about": "Positions in Å of the reacting groups and the atoms that hold them, with the vacuum along +z. The slab is periodic in its plane, so two bonded atoms may be printed a cell apart. The minima and saddles are r²SCAN+rVV10's.", "the path's start": "As4 2.14 4.22 16.25; As5 6.44 4.25 16.29; In7 0.00 5.52 15.56; In8 4.29 5.69 15.76; In16 2.15 2.97 13.94; As20 4.30 7.50 13.88; P73 3.92 6.67 18.28; C74 4.96 7.64 19.48; C75 4.59 9.11 19.35; H76 5.25 9.71 19.98; H77 4.70 9.47 18.32; H78 3.56 9.29 19.66; C79 4.69 7.15 20.91; H80 5.28 7.75 21.61; H81 3.64 7.25 21.18; H82 4.98 6.11 21.04; C83 6.43 7.42 19.11; H84 7.07 7.94 19.82; H85 6.70 6.36 19.13; H86 6.64 7.81 18.11; H87 3.84 5.41 18.93; H88 2.61 7.12 18.56", "the saddle": "As4 2.16 4.44 15.94; As5 6.43 4.26 16.29; In7 -0.11 5.60 15.51; In8 4.42 5.92 15.90; In16 2.16 2.80 13.87; As20 4.33 7.54 13.87; P73 3.41 6.20 18.24; C74 4.29 7.10 19.65; C75 4.34 8.59 19.35; H76 4.88 9.11 20.16; H77 4.87 8.80 18.42; H78 3.34 9.03 19.28; C79 3.52 6.84 20.95; H80 4.01 7.35 21.77; H81 2.49 7.21 20.88; H82 3.48 5.78 21.18; C83 5.70 6.52 19.75; H84 6.22 6.98 20.59; H85 5.69 5.44 19.90; H86 6.27 6.73 18.84; H87 2.50 4.68 17.60; H88 2.34 7.10 17.98", "the path's end": "As4 2.24 4.60 15.85; As5 6.48 4.19 16.30; In7 -0.16 5.62 15.54; In8 4.59 6.03 16.19; In16 2.16 2.91 13.81; As20 4.32 7.44 13.94; P73 4.00 7.42 18.23; C74 5.39 7.08 19.48; C75 5.18 8.09 20.62; H76 5.93 7.92 21.40; H77 5.29 9.11 20.26; H78 4.19 7.98 21.06; C79 5.21 5.66 20.00; H80 5.93 5.47 20.81; H81 4.21 5.50 20.40; H82 5.39 4.92 19.22; C83 6.79 7.26 18.91; H84 7.54 7.11 19.70; H85 6.99 6.53 18.12; H86 6.94 8.26 18.49; H87 2.01 3.63 16.98; H88 4.56 8.61 17.68"}, "run_times": ["relaxations with the learned potential PET-MAD and D3(BJ) (72 atoms): 22 s on 8 vCPUs (AMD EPYC).", "search for the step's paths with the learned potential PET-MAD and D3(BJ) (88 atoms): 2,494 s on 16 vCPUs (AMD EPYC).", "r²SCAN+rVV10 relaxation in our DFT code, with the learned potential PET-MAD choosing the steps, 4 runs (72 to 88 atoms): 62 to 154 s each on 16 vCPUs (AMD EPYC, Intel Xeon).", "r²SCAN+rVV10 single point in our DFT code, with a search for lower electronic states, 7 runs (72 to 88 atoms): 103 to 397 s each on 16 vCPUs (AMD EPYC, AMD EPYC 9755, Intel Xeon, Intel Xeon 6975P-C).", "r²SCAN+rVV10 relaxation of a molecule in our DFT code, with the learned potential PET-MAD choosing the steps (16 atoms): 19 s on 8 vCPUs (AMD EPYC).", "r²SCAN+rVV10 single point of a molecule in our DFT code, with a search for lower electronic states (16 atoms): 26 s on 8 vCPUs (AMD EPYC).", "r²SCAN+rVV10 search for saddles and their ends in our DFT code, with the learned potential PET-MAD choosing the steps (88 atoms): 1,313 s on 16 vCPUs (AMD EPYC).", "rev-vdW-DF2 single point of a molecule in our DFT code, with a search for lower electronic states (16 atoms): 16 s on 8 vCPUs (AMD EPYC).", "RPBE single point of a molecule in our DFT code, with a search for lower electronic states (16 atoms): 11 s on 8 vCPUs (AMD EPYC).", "HSE06-D3(BJ) single point of a molecule in our DFT code, with a search for lower electronic states (16 atoms): 23 s on 8 vCPUs (AMD EPYC).", "ωB97M-V single point of a molecule in our DFT code, with a search for lower electronic states (16 atoms): 53 s on 8 vCPUs (AMD EPYC).", "rev-vdW-DF2 single point in our DFT code, with a search for lower electronic states (72 atoms): 68 s on 16 vCPUs (AMD EPYC).", "RPBE single point in our DFT code, with a search for lower electronic states (72 atoms): 62 s on 16 vCPUs (AMD EPYC).", "HSE06-D3(BJ) single point in our DFT code, with a search for lower electronic states (72 atoms): 30 s on one H200.", "ωB97M-V single point in our DFT code, with a search for lower electronic states (72 atoms): 80 s on one H200.", "rev-vdW-DF2 single points on 3 structures in our DFT code, with a search for lower electronic states (88 atoms): 421 s on 16 vCPUs (Intel Xeon).", "RPBE single points on 3 structures in our DFT code, with a search for lower electronic states (88 atoms): 626 s on 16 vCPUs (Intel Xeon).", "HSE06-D3(BJ) single points on 3 structures in our DFT code, with a search for lower electronic states (88 atoms): 84 s on one H100.", "ωB97M-V single points on 3 structures in our DFT code, with a search for lower electronic states (88 atoms): 257 s on one H100.", "r²SCAN+rVV10 force constants by finite differences in our DFT code, 4 runs (72 to 88 atoms): 476 to 3,028 s each on 16 vCPUs (AMD EPYC, Intel Xeon).", "r²SCAN+rVV10 force constants by finite differences in our DFT code (16 atoms): 73 s on 8 vCPUs (AMD EPYC)."]}